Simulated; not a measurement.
{"formula": "K2CuGa3Se6", "space_group": "C2/c", "property": "relaxed structure and ground state", "method": {"name": "r²SCAN", "program": "VASP 6.6.1", "in_general": "The crystal is relaxed with density functional theory in VASP, a plane-wave PAW code, using r²SCAN, a meta-GGA functional, with spin. DFT starts from a learned potential's guess (PET-MAD or PET-OMat) where that lies near the starting structure, and from the starting structure too where the guess goes far. A few collinear magnetic orders are tried wherever a moment survives, and the relaxation keeps the starting symmetry unless such an order lowers it. All this is at 0 K, for perfectly ordered crystals, without zero-point energy, spin–orbit coupling, a Hubbard U or long-range dispersion forces. VASP gives the energies, forces and stresses, and our own optimiser moves the atoms and the cell, with the stress corrected for the finite cutoff."}, "values": {"volume_Å3_per_atom": 26.37, "density_g_per_cm3": 4.33, "formation_energy_eV_per_atom": -0.955, "cohesive_energy_eV_per_atom": 3.4, "band_gap_eV": 1.58, "least_direct_gap_eV": 1.58, "magnetic_order": "none"}, "structure": {"cell": {"a": 11.057, "b": 11.091, "c": 20.827, "beta": 97.6}, "sites": [["K", "8f", 0.0867, 0.1932, 0.081], ["K", "8f", 0.1709, 0.433, 0.4188], ["Cu", "8f", 0.2501, 0.3131, 0.2499], ["Ga", "4e", 0, 0.057, 0.25], ["Ga", "4e", 0, 0.569, 0.25], ["Ga", "8f", 0.0323, 0.1872, 0.881], ["Ga", "8f", 0.2183, 0.4369, 0.6201], ["Se", "8f", 0.0879, 0.3004, 0.5498], ["Se", "8f", 0.1015, 0.435, 0.1821], ["Se", "8f", 0.114, 0.0574, 0.6804], ["Se", "8f", 0.1349, 0.1915, 0.3177], ["Se", "8f", 0.1486, 0.3165, 0.8196], ["Se", "8f", 0.187, 0.0734, 0.9503]], "relaxed_in": "r²SCAN", "starting_structure": "a measured one from the Crystallography Open Database", "before_relaxation": {"space_group": "C2/c", "cell": {"a": 11.031, "b": 11.05, "c": 20.808, "beta": 97.71}, "sites": [["K", "8f", 0.0847, 0.1906, 0.0797], ["K", "8f", 0.1667, 0.4371, 0.4196], ["Cu", "8f", 0.2499, 0.3129, 0.2504], ["Ga", "4e", 0, 0.0569, 0.25], ["Ga", "4e", 0, 0.5678, 0.25], ["Ga", "8f", 0.0323, 0.1871, 0.8809], ["Ga", "8f", 0.2174, 0.4381, 0.6202], ["Se", "8f", 0.0854, 0.302, 0.5499], ["Se", "8f", 0.101, 0.4343, 0.1808], ["Se", "8f", 0.1129, 0.0582, 0.6795], ["Se", "8f", 0.1355, 0.1903, 0.3184], ["Se", "8f", 0.1479, 0.3168, 0.8204], ["Se", "8f", 0.1862, 0.0725, 0.9505]]}}, "measured": ["Measured at an unlisted temperature: a = 11.031 Å, b = 11.050 Å, c = 20.808 Å and β = 97.71° (Ma et al., Inorganic Chemistry, 2003; COD 4313156). The relaxed volume is 0.7% larger. In the measured cell, the relaxed fractional coordinates put every atom within 0.07 Å of its measured place."], "notes_on_the_results": {"notes": ["Relaxed K₂CuGa₃Se₆: space group C2/c, 48 atoms in the primitive cell, 26.37 Å³ per atom, 4.33 g/cm³", "Neighbours: K1 and K2 have 7 Se at 3.33 to 3.72 Å [1 more Se at 4.22 to 4.23 Å]. Cu has 4 Se (2 at 2.42 and 2 at 2.43 Å) [CuSe₄ tetrahedron, angles 106 to 114°]. Ga1, Ga2, Ga3 and Ga4 have 4 Se at 2.40 to 2.44 Å [GaSe₄ tetrahedron, angles 104 to 116°]. Se1 and Se6 have 2 Ga at 2.43 to 2.44 Å (107° apart) and 3 K at 3.33 to 3.72 Å. Se2, Se3, Se4 and Se5 have 2 Ga at 2.40 to 2.43 Å, 1 Cu at 2.42 to 2.43 Å and 2 K at 3.35 to 3.45 Å. The shortest Ga–Ga distance is 3.82 Å, Cu–Ga 3.86 Å, K–K 3.90 Å and K–Cu 3.96 Å.", "Formation energy: −0.955 eV per atom, from bcc K (space group Im-3m), fcc Cu (space group Fm-3m), α-Ga (space group Cmce) and trigonal Se (space group P3_121).", "Magnetism: no moments survive from a start with parallel spins.", "Band gap (r²SCAN): 1.58 eV, direct, at Γ."]}, "run_times": {"this_calculation": ["The learned potential PET-MAD, first guess at the structure, which DFT may not use (48 atoms): 14 s on 4 vCPUs (AMD EPYC).", "VASP, r²SCAN single point, 2 runs (48 atoms): 30 min (9 k-points, spin-polarised, light settings) and 35 min (18 k-points) on 16 vCPUs (AMD EPYC).", "The learned potential PET-OMat, finite-difference Hessian to precondition DFT's relaxation (48 atoms): 13 s on 4 vCPUs (AMD EPYC).", "VASP, r²SCAN relaxation (48 atoms, 9 k-points, 9 steps): 95 min on 16 vCPUs (AMD EPYC).", "VASP, r²SCAN single point with band energies (48 atoms, 9 k-points, bands at 53 k-points): 95 min on 16 vCPUs (AMD EPYC).", "Together these used 68 vCPU-hours."]}}